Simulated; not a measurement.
{"formula": "Al2TeSe2", "space_group": "I4_1md", "property": "effective masses", "method": {"name": "r²SCAN+rVV10 without spin–orbit coupling or phonons, as the bare bands' conductivity masses, averaged over each edge's carriers at 300 K", "program": "The DFT code and BoltzTraP2 26.3.1", "known_error": "In our tests against HSE06 with spin–orbit coupling, r²SCAN's mean masses were 8% off for the electrons of 12 semiconductors and 13% off for the holes of nine, which were mostly too light."}, "notes": ["A carrier's mass is the harmonic mean over directions.", "The distance to the next band is the least at one k-point, among the states within 0.1 eV of the edge.", "Spin–orbit coupling on its heavy atoms can change the masses markedly.", "Coordinates of k are in the reciprocal axes of the conventional cell.", "The remaining notes are on the crystal's structure and ground state.", "The gap in r²SCAN+rVV10 is typically 20 to 30% too narrow, by our tests.", "With spin–orbit coupling a gap in r²SCAN+rVV10 is usually too narrow, so it needn't be nearer the real one than the gap without."], "caution": "Some of these results are doubtful; see the notes after them.", "values": {"electron_mass_mₑ": 0.45, "electron_masses_by_direction_mₑ": {"in the ab plane": 0.41, "along c": 0.53}, "electron_density_of_states_mass_mₑ": 1.1, "effective_density_of_conduction_states_at_300_K_per_cm3": 2.9e+19, "conduction_bottom_at": "zone-boundary point k = (0.5, 0, 0.5)", "distance_to_the_next_conduction_band_eV": 0.71, "hole_mass_mₑ": 2.4, "hole_masses_by_direction_mₑ": {"in the ab plane": 1.9, "along c": 4.6}, "hole_density_of_states_mass_mₑ": 6.7, "effective_density_of_valence_states_at_300_K_per_cm3": 4.4e+20, "valence_top_at": "near k = (0.33, 0.33, 0)", "distance_to_the_next_valence_band_eV": 0.0}, "structure": {"cell": {"a": 7.27, "c": 10.669}, "sites": [["Al", "8b", 0, 0.2213, 0], ["Te", "4a", 0, 0, 0.6017], ["Se", "8b", 0, 0.25, 0.2249]], "relaxed_in": "r²SCAN+rVV10", "starting_structure": "a calculated one, made by putting other elements into a structure from the Materials Project or the Crystallography Open Database and relaxing it with the learned potential PET-OMat"}, "ground_state": {"method": "r²SCAN+rVV10", "program": "dft", "energy_above_hull_meV_per_atom": 0, "magnetic_order": "none"}, "notes_on_the_results": {"notes": ["With spin–orbit coupling the valence top is at Γ, so the holes' masses may differ from these."]}, "run_times": {"this_property": ["r²SCAN+rVV10 single point with band energies, 2 runs (10 atoms, 75 k-points): 12 s (bands at 1 k-point) and 18 s (bands at 27 k-points) on 4 vCPUs (AMD EPYC).", "r²SCAN+rVV10 single point with band energies, 5 runs (10 atoms, 75 k-points): from 23 s (bands at 158 k-points) to 38 s (bands at 320 k-points) on 16 vCPUs (AMD EPYC), summing to 2.3 min.", "BoltzTraP2, band interpolation and Boltzmann transport (10 atoms, 8 bands, 568 irreducible k-points): 15 s on 4 vCPUs (AMD EPYC).", "Together these used 39 vCPU-minutes."]}}